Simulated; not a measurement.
{"formula": "CaCdSn2Se4", "space_group": "P2/m", "property": "point defect", "of": {"defect": "Li on Ca's site"}, "method": {"name": "HSE06 supercell at one k-point, with the atoms held where r²SCAN+rVV10 left them after a search in PBEsol, and corrected for its size", "program": "VASP 6.6.1, with our DFT code for the band gap and the permittivities, and pydefect 0.10.1 for the correction", "known_error": "Only two deep acceptors' levels were checked, which were 0.06 and 0.13 eV deeper than measured; those tests had no host whose gap r²SCAN closes."}, "notes": ["Charges from +1 to −1 were calculated, in a supercell of 48 atoms whose images lie 11.0 Å apart. There, at one mean-value k-point, away from Γ, VASP relaxed nine defect structures with PBEsol, and then, with r²SCAN+rVV10, the best at each charge that the defect held. A relaxation stops, often at its first step in the second functional, once it is predicted to gain under 4 meV more in the first or 8 meV in the second, and that gain is counted. One that runs out of steps may have up to 50 meV left. The size correction (after Kumagai and Oba) uses a static permittivity of 91 to 124 by axis, from our DFT code's perturbation theory with r²SCAN. That functional gives this crystal next to no gap, so the permittivity is a rough one, from a coarse k-mesh that avoids the points of high symmetry, and with the response to a field in HSE06.", "A shallow level's depth isn't the hybrid's own, since the model takes its mass and permittivity from the study in r²SCAN.", "The values leave out spin–orbit coupling."], "caution": "Some of these results are doubtful; see the notes after them.", "values": {"host_band_gap_eV": 0.27, "stable_charges": [0, -1], "transition_levels": [{"charges": "0/-1", "above_valence_band_eV": 0.0, "below_conduction_band_eV": 0.27, "kind": "shallow acceptor"}]}, "structure": {"cell": {"a": 7.232, "b": 4.174, "c": 7.271, "beta": 109.65}, "sites": [["Ca", "1a", 0, 0, 0], ["Cd", "1e", 0.5, 0.5, 0], ["Sn", "1f", 0, 0.5, 0.5], ["Sn", "1g", 0.5, 0, 0.5], ["Se", "2m", 0.2599, 0, 0.764], ["Se", "2n", 0.2494, 0.5, 0.2411]], "relaxed_in": "r²SCAN+rVV10", "starting_structure": "a calculated one from the Alexandria database"}, "ground_state": {"method": "r²SCAN+rVV10", "program": "our DFT code", "energy_above_hull_meV_per_atom": 81, "magnetic_order": "none"}, "notes_on_the_results": {"notes": ["VASP then ran HSE06 on two of the defect's structures and on the perfect cell, with the atoms held. Those are the states that were stable in r²SCAN or might become so, and the hybrid hasn't tested any other charge. The valence-band top is the perfect cell's highest level, moved by r²SCAN's step from its k-point to the true top, and the gap of 0.3 eV is HSE06's by our DFT code.", "As the Fermi level rises through the gap, the defect's charge goes from 0 to −1. (0/−1) is shallow: no deeper state of its hole was found, and a hydrogen-like model with a calculated band mass of 0.33 free-electron masses binds it by under 0.01 eV. No positive state was found to be stable in the gap.", "Counting from the valence-band top, the study from r²SCAN+rVV10's energies, in the same gap, has (0/−1) shallow, under 0.01 eV from the valence-band top by a hydrogen-like model.", "At a charge of −1, it has 6 Se at 2.85 to 2.93 Å, where Ca had 6 Se at 2.93 Å.", "With so narrow a gap in r²SCAN the bands are far from parabolic, so the band mass is rough, and so is a shallow level's depth. Only the nearest neighbours are listed, so longer bonds may be left out.", "In r²SCAN+rVV10 the crystal's bands meet or nearly do, so its step to the valence-band top is rough.", "The remaining notes are on the crystal's structure and ground state.", "The ground state's bands, in r²SCAN+rVV10, touch or overlap only slightly, and that functional can close a real gap."]}, "run_times": {"this_property": ["Our DFT code, r²SCAN single point, 2 runs (8 atoms): 12 s (48 k-points) and 30 s (200 k-points) on 4 vCPUs (Intel Xeon).", "Our DFT code, r²SCAN single point with band energies, 2 runs (8 atoms, 120 k-points): 12 s (bands at 193 k-points) and 49 s (bands at 951 k-points) on 16 vCPUs.", "Our DFT code, r²SCAN single point with band energies, 2 runs (8 atoms): 22 s (120 k-points, bands at 10 k-points) and 24 s (96 k-points, bands at 4 k-points) on 4 vCPUs (Intel Xeon).", "Our DFT code, HSE06 single point with band energies, 2 runs (8 atoms, 80 k-points): 1.9 min (bands at 2 k-points) and 3.8 min (bands at 5 k-points) on 16 vCPUs.", "Our DFT code, r²SCAN DFPT permittivity and Born charges with their ground state (8 atoms, 48 k-points): 2.9 min on 16 vCPUs (Intel Xeon).", "Our DFT code, HSE06 DFPT permittivity and Born charges with their ground state (8 atoms, 48 k-points): 14 min on 32 vCPUs (Intel Xeon).", "Our DFT code, r²SCAN DFPT Γ-point phonons with their ground state (8 atoms, 48 k-points): 8.3 min on 16 vCPUs (Intel Xeon).", "pydefect, finite-size charge corrections, 9 runs: 2 to 3 s each on 4 vCPUs (AMD EPYC), summing to 23 s.", "Its runs, timed or not, include those on the perfect crystal, and the semilocal search for the defect's structures."]}}